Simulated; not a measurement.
{"formula": "Zn2GaAl8", "space_group": "C2/m", "property": "Bader charges", "method": {"name": "r²SCAN, with Bader's analysis of the density", "program": "our DFT code", "known_error": "In our tests on over 100 crystals, our DFT code's and VASP's mean charges of an element differed by 0.01 e in the median, and by about 0.3 e at most, in perchlorates, where our DFT code's match a calculation with all the electrons."}, "notes": ["Sites are numbered by element in the order of the structure's list, and are given only where an element's atoms differ by 0.05 e or more.", "A Bader charge is not an oxidation state: in a salt it's usually smaller, and in an alloy it also counts how the atoms share the space.", "Our own script averages the atoms' charges, and gives any maximum of the density on a bond between two like atoms of a non-metal or metalloid to those atoms.", "Electrons between the atoms, as in an electride, count as an atom's unless the density has a maximum there."], "structure": {"cell": {"a": 14.289, "b": 4.013, "c": 6.307, "beta": 106.15}, "sites": [["Zn", "4i", 0.2717, 0, 0.3627], ["Ga", "2a", 0, 0, 0], ["Al", "4i", 0.0929, 0, 0.4584], ["Al", "4i", 0.1827, 0, 0.912], ["Al", "4i", 0.3616, 0, 0.8122], ["Al", "4i", 0.4528, 0, 0.2738]], "relaxed_in": "r²SCAN", "starting_structure": "a calculated one from the Alexandria database"}, "values": {"mean_charges_e": {"Zn": -0.54, "Ga": -0.84, "Al": 0.24}, "charges_of_unlike_sites_e": {"Al1": 0.25, "Al2": 0.23, "Al3": 0.27, "Al4": 0.2}, "mean_basin_volumes_Å3": {"Zn": 17.0, "Ga": 19.8, "Al": 15.0}}, "ground_state": {"method": "r²SCAN", "program": "our DFT code", "energy_above_hull_meV_per_atom": 44, "magnetic_order": "none"}, "run_times": {"this_property": ["Our DFT code, r²SCAN single point with Bader charges (11 atoms, 540 k-points): 11 s on 16 vCPUs (AMD EPYC)."]}}